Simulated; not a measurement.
{"formula": "Rb2WBr2Cl4", "space_group": "I4/mmm", "property": "electric field gradients and quadrupole couplings", "method": {"name": "r²SCAN+U+rVV10 (U = 3 eV on W)", "program": "dft", "known_error": "In our tests on 74 crystals, none a known magnet or with a U, 83 quadrupole couplings lay typically 10% from the measured ones, but small ones can be far off, and in four salts with nearly degenerate d orbitals Fe's Mössbauer splittings were mostly 1.6 to 3 times too large."}, "notes": ["The gradients are for atoms at rest. Vzz is the tensor's principal value of largest size. A coupling is the size of eQVzz/h, for the isotope's tabulated quadrupole moment Q (Stone, IAEA, INDC(NDS)-0833, 2021).", "Spin–orbit coupling is left out, which can move the gradients at and beside W. In our tests it moved some heavy elements' by next to nothing, and Bi's in Bi₂Se₃ by over half.", "We haven't compared a gradient at W with measurement, so the known error doesn't cover it.", "The gradients are those of the magnetic state, whose order, uneven filling of the orbitals or slight distortion can give a site a gradient or an asymmetry that the structure's symmetry forbids. Where it makes a site's atoms differ, the largest is given. An NQR line leaves out the hyperfine field of that order, which would split it.", "The remaining notes are on the crystal's structure and ground state.", "The magnetic orders were compared without spin–orbit coupling, which is strong on W, and can change which is lowest.", "r²SCAN+U+rVV10 can choose the wrong magnetic order, or give one to a crystal that really has none."], "caution": "The crystal's structure or ground state is in some doubt; see the notes after the results.", "structure": {"cell": {"a": 7.047, "c": 10.506}, "sites": [["Rb", "4d", 0, 0.5, 0.25], ["W", "2a", 0, 0, 0], ["Br", "4e", 0, 0, 0.2462], ["Cl", "8h", 0.2389, 0.2389, 0]], "relaxed_in": "r²SCAN+U+rVV10 (U = 3 eV on W)", "starting_structure": "a calculated one from the Alexandria database"}, "values": {"sites": {"Rb": {"Vzz_1e21_V_per_m2": 1.75, "asymmetry": 0.0, "isotope": "87Rb", "quadrupole_coupling_size_MHz": 5.63, "highest_NQR_line_MHz": 2.82}, "W": {"Vzz_1e21_V_per_m2": -21.3, "asymmetry": 0.0}, "Br": {"Vzz_1e21_V_per_m2": 26.5, "asymmetry": 0.0, "isotope": "79Br", "quadrupole_coupling_size_MHz": 198, "highest_NQR_line_MHz": 99.0}, "Cl": {"Vzz_1e21_V_per_m2": 11.2, "asymmetry": 0.48, "Vzz_axis": "at right angles to c (towards a neighbouring W)", "isotope": "35Cl", "quadrupole_coupling_size_MHz": 22.0, "highest_NQR_line_MHz": 11.4}}}, "ground_state": {"method": "r²SCAN+U+rVV10", "program": "dft", "energy_above_hull_meV_per_atom": 0, "magnetic_order": "antiferromagnetic"}, "notes_on_the_results": {"notes": ["By Löwdin's projections, Cl's p orbital along the axis of Vzz holds 1.69 electrons, and the two across it 1.90 each on average. These counts move charge from anions to cations, so they compare only between sites with like neighbours, and to about 0.03 electron. In our tests such counts followed large changes of a gradient, but not always those of about 10%.", "The remaining notes are on the crystal's structure and ground state.", "The electrons with a U may settle in several states, and this is the lowest that a search found in this cell.", "The gap in r²SCAN+U+rVV10 may be too narrow, but a U on Mo or W can also open a gap in a crystal that is really a metal."]}, "run_times": {"this_property": ["r²SCAN+U+rVV10 single point with electric field gradients (18 atoms, 72 k-points, spin-polarised): 22 s on 16 vCPUs (Intel Xeon).", "r²SCAN+U+rVV10 single point (18 atoms, 72 k-points, spin-polarised): 24 s on 16 vCPUs (Intel Xeon).", "Together these used 12 vCPU-minutes."]}}